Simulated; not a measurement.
{"formula": "NaTlCaCl6", "space_group": "P-31c", "property": "effective masses", "method": {"name": "r²SCAN+rVV10 without spin–orbit coupling or phonons, as the bare bands' conductivity masses, averaged over each edge's carriers at 300 K", "program": "The DFT code and BoltzTraP2 26.3.1", "known_error": "We have no test on bands as narrow as its holes', whose masses depend strongly on the functional, and whose real carriers often hop as small polarons, while in our tests the electrons' masses of 12 semiconductors were 8% off HSE06's."}, "notes": ["A carrier's mass is the harmonic mean over directions.", "The distance to the next band is the least at one k-point, among the states within 0.1 eV of the edge.", "A density-of-states mass gives the effective density of states at 300 K, and can lie under the conductivity mass where a band isn't parabolic.", "The remaining notes are on the crystal's structure and ground state.", "The gap of a halide in r²SCAN+rVV10 is typically 25 to 35% too narrow, by our tests."], "values": {"electron_mass_mₑ": 1.5, "electron_masses_by_direction_mₑ": {"in the ab plane": 1.5, "along c": 1.6}, "electron_density_of_states_mass_mₑ": 1.3, "effective_density_of_conduction_states_at_300_K_per_cm3": 3.6e+19, "conduction_bottom_at": "Γ", "distance_to_the_next_conduction_band_eV": 0.09, "hole_mass_mₑ": 5.3, "hole_masses_by_direction_mₑ": {"in the ab plane": 20, "along c": 2.1}, "hole_density_of_states_mass_mₑ": 9.7, "effective_density_of_valence_states_at_300_K_per_cm3": 7.6e+20, "valence_top_at": "Γ", "distance_to_the_next_valence_band_eV": 0.0}, "structure": {"cell": {"a": 6.785, "c": 12.031}, "sites": [["Na", "2b", 0, 0, 0], ["Tl", "2c", "1/3", "2/3", 0.25], ["Ca", "2d", "2/3", "1/3", 0.25], ["Cl", "12i", 0.0138, 0.3553, 0.1265]], "relaxed_in": "r²SCAN+rVV10", "starting_structure": "a calculated one from the Alexandria database"}, "ground_state": {"method": "r²SCAN+rVV10", "program": "dft", "energy_above_hull_meV_per_atom": 8, "magnetic_order": "none"}, "run_times": {"this_property": ["r²SCAN+rVV10 single point with band energies, 5 runs (18 atoms, 32 k-points): from 12 s (bands at 24 k-points) to 53 s (bands at 249 k-points) on 16 vCPUs (Intel Xeon), summing to 2.8 min.", "BoltzTraP2, band interpolation and Boltzmann transport (18 atoms, 12 bands, 378 irreducible k-points): 6 s on 4 vCPUs (AMD EPYC).", "Together these used 45 vCPU-minutes."]}}